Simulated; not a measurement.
{"material": "KNbO₃/KTaO₃ on KTaO₃(001)", "family": "junctions of perovskite oxides", "design": {"substrate": "KTaO3", "face": "001", "first": "KNbO3", "second": "KTaO3"}, "junction": "KNbO₃/KTaO₃ on KTaO₃(001)", "structure": "perovskite", "substrate": "KTaO₃", "face": "(001)", "method": {"program": "dft", "version": "0.2.0 for most permittivities and relaxations of superlattices", "settings": "PAW at 520 eV. Each layer is relaxed in r²SCAN as a strained bulk crystal. Its band edges are those of a dielectric-dependent hybrid, which is PBE0 with its share of exact exchange set once to the inverse of the layer's electronic permittivity in r²SCAN. r²SCAN adds the shifts from a finer k-mesh and from spin–orbit coupling. The potentials at the atoms of an r²SCAN superlattice line up the two layers, whose middles are held while the interfaces relax, and the barriers are the mean of its two interfaces'."}, "check_against_measurements": {"summary": "The barrier for holes was compared with five measured junctions (Schafranek et al., 2011; Treske et al., 2015; Baniecki et al., 2017; Kim et al., 2019; Hoffmann et al., 2026), which are too few for a verdict. Two of the five are photoemission values that their authors think 0.3 and 0.4 eV too small, and two more junctions were left out since laboratories disagree. Its mean error was 0.58 eV in a value, more than the measured values' mean size of 0.34 eV, and 0.43 eV in a change between two junctions, which beats predicting no change (0.73 eV) only through one of the five. Two barriers calculated as 1.1 eV were measured as 0.16 and 0.30 eV, and one calculated as −0.54 eV as 0.15 eV. HSE06, which hadn't been chosen beforehand, did better on the same five, with 0.37 eV in a value and 0.16 eV in a change. The barrier for electrons did worse than predicting no change, with a mean error of 1.2 eV on six junctions, whose values were derived from valence offsets and gaps, or from tunnelling fits that their authors call underestimates (Kim et al., 2017 and 2019; Cho et al., 2021). Alloys and the gaps are unchecked.", "properties": {"barrier for holes": {"bar": "missed, with too few cases, an error in a change of 0.43 eV, against a bar of 0.35 and 0.73 for predicting no change, and an error in a value of 0.58 eV, against a bar of 0.17", "least_change_taken_as_resolved": "0.75 eV"}}, "failed": {"barrier for electrons": "an error in a change of 0.83 eV, against a bar of 0.13 and 0.27 for predicting no change"}}, "warnings": "An alloy is one small ordered cell, the interfaces are undoped, and the atoms don't vibrate. Whether a layer could be grown, or would relax its strain, separate or take another structure, is untested. Each bulk layer keeps a centre of inversion, so a ferroelectric is calculated unpolarised. The superlattice's free planes can polarise. In five junctions with a titanate, barring their moves in the plane changed the r²SCAN line-up by up to 0.05 eV. Relaxed in the DFT code's r²SCAN, eleven alloys' lattice constants lay from 0.1% below to 0.8% above the interpolated ones, so an alloy's strains can be out by that much. Two B cations in equal amounts are in rock-salt order, whose gap may be far from a random alloy's. The layers share an AO plane at one interface and a BO₂ plane at the other, and the barriers are the mean of the two. Those planes leave no charge even where the cations' valences differ, so any electron gas is left out.", "definitions": "The barrier for electrons is the second layer's conduction edge less the first's, and that for holes is the first's valence edge less the second's. Of the four methods, the last is the result, and the only one that the check against measurements speaks of. The substrate only sets the lattice in the plane. Strain is positive under tension, against a lattice that in an alloy is interpolated linearly between calculated ones.", "barriers_from_the_first_layer_into_the_second_eV": {"r²SCAN": {"electrons": 0.635, "holes": 0.04}, "HSE06": {"electrons": 0.709, "holes": 0.037}, "dielectric-dependent hybrid": {"electrons": 0.771, "holes": 0.204}, "that hybrid with spin–orbit coupling": {"electrons": 0.663, "holes": 0.21}}, "calculated_alignment": "straddling (type I)", "layers": [{"material": "KNbO₃", "is_an_ordered_model_of_an_alloy": false, "strains_along_the_cell_vectors_in_the_plane_percent": [-0.16, -0.16], "principal_strains_in_the_plane_percent": [-0.16, -0.16], "strain_along_the_growth_percent": 0.06, "mean_bonds_A": {"Nb–O": 1.996}, "mean_B_O_B_angles_degrees": {"in the plane": 180.0, "across the plane": 180.0}, "electronic_permittivity_r2scan": 5.73, "share_of_exact_exchange": 0.175, "orbitals_of_the_edges_r2scan": {"valence": {"O 2p": 1.0}, "conduction": {"Nb 4d": 1.0}}, "gap_eV": {"r²SCAN": 1.952, "HSE06": 2.834, "dielectric-dependent hybrid": 2.947, "that hybrid with spin–orbit coupling": 2.902}, "structure_before_relaxing_A": {"symbols": ["O", "O", "O", "O", "O", "O", "O", "O", "O", "O", "O", "O", "Nb", "Nb", "Nb", "Nb", "K", "K", "K", "K"], "cell": [[5.643, 0.0, 0.0], [0.0, 5.643, 0.0], [0.0, 0.0, 7.999645]], "positions": [[1.269675, 1.551825, -0.20002], [4.091175, 1.269675, 0.20002], [1.551825, 4.373325, -0.20002], [4.373325, 4.091175, 0.20002], [0.28211, 0.0, 1.999911], [2.53939, 2.8215, 1.999911], [1.269675, 1.551825, 4.199842], [4.091175, 1.269675, 3.799803], [1.551825, 4.373325, 4.199842], [4.373325, 4.091175, 3.799803], [-0.28211, 0.0, 5.999734], [3.10361, 2.8215, 5.999734], [0.0, 0.0, 0.0], [2.8215, 2.8215, 0.0], [0.0, 0.0, 3.999823], [2.8215, 2.8215, 3.999823], [2.8215, 0.0, 1.999911], [0.0, 2.8215, 1.999911], [2.8215, 0.0, 5.999734], [0.0, 2.8215, 5.999734]]}, "structure_after_relaxing_A": {"symbols": ["O", "O", "O", "O", "O", "O", "O", "O", "O", "O", "O", "O", "Nb", "Nb", "Nb", "Nb", "K", "K", "K", "K"], "cell": [[5.643, 0.0, 0.0], [0.0, 5.643, 0.0], [0.0, 0.0, 7.997081]], "positions": [[1.410723, 1.410778, 7.997016], [4.232223, 1.410722, 6.5e-05], [1.410777, 4.232278, 7.997016], [4.232277, 4.232222, 6.5e-05], [0.000109, 3e-06, 1.99927], [2.821391, 2.821503, 1.99927], [1.410723, 1.410778, 3.998606], [4.232223, 1.410722, 3.998476], [1.410777, 4.232278, 3.998606], [4.232277, 4.232222, 3.998476], [5.642891, -3e-06, 5.997811], [2.821609, 2.821497, 5.997811], [0.0, 0.0, 0.0], [2.8215, 2.8215, 0.0], [0.0, 0.0, 3.998541], [2.8215, 2.8215, 3.998541], [2.821574, 6e-06, 1.99927], [-7.4e-05, 2.821506, 1.99927], [2.821426, -6e-06, 5.997811], [7.4e-05, 2.821494, 5.997811]]}}, {"material": "KTaO₃", "is_an_ordered_model_of_an_alloy": false, "strains_along_the_cell_vectors_in_the_plane_percent": [0.0, 0.0], "principal_strains_in_the_plane_percent": [0.0, 0.0], "strain_along_the_growth_percent": -0.0, "mean_bonds_A": {"Ta–O": 1.995}, "mean_B_O_B_angles_degrees": {"in the plane": 180.0, "across the plane": 180.0}, "electronic_permittivity_r2scan": 4.91, "share_of_exact_exchange": 0.204, "orbitals_of_the_edges_r2scan": {"valence": {"O 2p": 1.0}, "conduction": {"Ta 5d": 1.0}}, "gap_eV": {"r²SCAN": 2.626, "HSE06": 3.579, "dielectric-dependent hybrid": 3.922, "that hybrid with spin–orbit coupling": 3.775}, "structure_before_relaxing_A": {"symbols": ["O", "O", "O", "O", "O", "O", "O", "O", "O", "O", "O", "O", "Ta", "Ta", "Ta", "Ta", "K", "K", "K", "K"], "cell": [[5.643, 0.0, 0.0], [0.0, 5.643, 0.0], [0.0, 0.0, 7.98]], "positions": [[1.269675, 1.551825, -0.19951], [4.091175, 1.269675, 0.19951], [1.551825, 4.373325, -0.19951], [4.373325, 4.091175, 0.19951], [0.282136, 0.0, 1.995], [2.539364, 2.8215, 1.995], [1.269675, 1.551825, 4.18951], [4.091175, 1.269675, 3.79049], [1.551825, 4.373325, 4.18951], [4.373325, 4.091175, 3.79049], [-0.282136, 0.0, 5.985], [3.103636, 2.8215, 5.985], [0.0, 0.0, 0.0], [2.8215, 2.8215, 0.0], [0.0, 0.0, 3.99], [2.8215, 2.8215, 3.99], [2.8215, 0.0, 1.995], [0.0, 2.8215, 1.995], [2.8215, 0.0, 5.985], [0.0, 2.8215, 5.985]]}, "structure_after_relaxing_A": {"symbols": ["O", "O", "O", "O", "O", "O", "O", "O", "O", "O", "O", "O", "Ta", "Ta", "Ta", "Ta", "K", "K", "K", "K"], "cell": [[5.643, 0.0, 0.0], [0.0, 5.643, 0.0], [0.0, 0.0, 7.979833]], "positions": [[1.410542, 1.410984, 7.979311], [4.232042, 1.410516, 0.000522], [1.410958, 4.232484, 7.979311], [4.232458, 4.232016, 0.000522], [0.000791, -5.2e-05, 1.994958], [2.820709, 2.821448, 1.994958], [1.410542, 1.410984, 3.990439], [4.232042, 1.410516, 3.989395], [1.410958, 4.232484, 3.990439], [4.232458, 4.232016, 3.989395], [5.642209, 5.2e-05, 5.984875], [2.822291, 2.821552, 5.984875], [0.0, -0.0, 0.0], [2.8215, 2.8215, 0.0], [0.0, -0.0, 3.989917], [2.8215, 2.8215, 3.989917], [2.821659, -0.000217, 1.994958], [-0.000159, 2.821283, 1.994958], [2.821341, 0.000217, 5.984875], [0.000159, 2.821717, 5.984875]]}}], "superlattice": {"thicknesses_A": {"KNbO₃": 22.0, "KTaO₃": 25.9}, "atoms_held": [1, 3, 6, 8, 11, 14, 17, 20, 23, 26, 29, 31, 34, 36, 39, 42, 45, 48, 51, 53, 56, 59, 63, 66, 70, 73, 76, 79, 82, 85, 89, 92, 95, 98, 102, 105, 108, 111, 115, 118], "structure_before_relaxing_A": {"symbols": ["O", "O", "O", "O", "O", "O", "O", "O", "O", "O", "O", "O", "O", "O", "O", "O", "O", "O", "O", "O", "O", "O", "O", "O", "O", "O", "O", "O", "O", "O", "O", "O", "O", "Nb", "Nb", "Nb", "Nb", "Nb", "Nb", "Nb", "Nb", "Nb", "Nb", "Nb", "K", "K", "K", "K", "K", "K", "K", "K", "K", "K", "K", "O", "O", "O", "O", "O", "O", "O", "O", "O", "O", "O", "O", "O", "O", "O", "O", "O", "O", "O", "O", "O", "O", "O", "O", "O", "O", "O", "O", "O", "O", "O", "O", "O", "O", "O", "O", "O", "O", "O", "Ta", "Ta", "Ta", "Ta", "Ta", "Ta", "Ta", "Ta", "Ta", "Ta", "Ta", "Ta", "Ta", "K", "K", "K", "K", "K", "K", "K", "K", "K", "K", "K", "K", "K"], "cell": [[5.643, 0.0, 0.0], [0.0, 5.643, 0.0], [0.0, 0.0, 47.92643]], "positions": [[1.410723, 1.410778, 47.926365], [1.410723, 1.410778, 7.997016], [1.410723, 1.410778, 15.994097], [4.232223, 1.410722, 7.997146], [4.232223, 1.410722, 15.994227], [1.410777, 4.232278, 47.926365], [1.410777, 4.232278, 7.997016], [1.410777, 4.232278, 15.994097], [4.232277, 4.232222, 7.997146], [4.232277, 4.232222, 15.994227], [0.000109, 3e-06, 1.99927], [0.000109, 3e-06, 9.996351], [0.000109, 3e-06, 17.993432], [2.821391, 2.821503, 1.99927], [2.821391, 2.821503, 9.996351], [2.821391, 2.821503, 17.993432], [1.410723, 1.410778, 3.998606], [1.410723, 1.410778, 11.995687], [1.410723, 1.410778, 19.992768], [4.232223, 1.410722, 3.998476], [4.232223, 1.410722, 11.995557], [4.232223, 1.410722, 19.992638], [1.410777, 4.232278, 3.998606], [1.410777, 4.232278, 11.995687], [1.410777, 4.232278, 19.992768], [4.232277, 4.232222, 3.998476], [4.232277, 4.232222, 11.995557], [4.232277, 4.232222, 19.992638], [5.642891, 5.642997, 5.997811], [5.642891, 5.642997, 13.994892], [2.821609, 2.821497, 5.997811], [2.821609, 2.821497, 13.994892], [2.821609, 2.821497, 21.991973], [-0.0, -0.0, -0.0], [-0.0, -0.0, 7.997081], [-0.0, -0.0, 15.994162], [2.8215, 2.8215, 7.997081], [2.8215, 2.8215, 15.994162], [-0.0, -0.0, 3.998541], [-0.0, -0.0, 11.995622], [-0.0, -0.0, 19.992703], [2.8215, 2.8215, 3.998541], [2.8215, 2.8215, 11.995622], [2.8215, 2.8215, 19.992703], [2.821574, 6e-06, 1.99927], [2.821574, 6e-06, 9.996351], [2.821574, 6e-06, 17.993432], [5.642926, 2.821506, 1.99927], [5.642926, 2.821506, 9.996351], [5.642926, 2.821506, 17.993432], [2.821426, 5.642994, 5.997811], [2.821426, 5.642994, 13.994892], [7.4e-05, 2.821494, 5.997811], [7.4e-05, 2.821494, 13.994892], [7.4e-05, 2.821494, 21.991973], [1.410542, 1.410984, 23.986409], [1.410542, 1.410984, 31.966242], [1.410542, 1.410984, 39.946075], [4.232042, 1.410516, 23.987453], [4.232042, 1.410516, 31.967286], [4.232042, 1.410516, 39.947119], [4.232042, 1.410516, 0.000522], [1.410958, 4.232484, 23.986409], [1.410958, 4.232484, 31.966242], [1.410958, 4.232484, 39.946075], [4.232458, 4.232016, 23.987453], [4.232458, 4.232016, 31.967286], [4.232458, 4.232016, 39.947119], [4.232458, 4.232016, 0.000522], [0.000791, 5.642948, 25.981889], [0.000791, 5.642948, 33.961722], [0.000791, 5.642948, 41.941555], [2.820709, 2.821448, 25.981889], [2.820709, 2.821448, 33.961722], [2.820709, 2.821448, 41.941555], [1.410542, 1.410984, 27.97737], [1.410542, 1.410984, 35.957203], [1.410542, 1.410984, 43.937036], [4.232042, 1.410516, 27.976326], [4.232042, 1.410516, 35.956159], [4.232042, 1.410516, 43.935992], [1.410958, 4.232484, 27.97737], [1.410958, 4.232484, 35.957203], [1.410958, 4.232484, 43.937036], [4.232458, 4.232016, 27.976326], [4.232458, 4.232016, 35.956159], [4.232458, 4.232016, 43.935992], [5.642209, 5.2e-05, 21.991973], [5.642209, 5.2e-05, 29.971806], [5.642209, 5.2e-05, 37.951639], [5.642209, 5.2e-05, 45.931472], [2.822291, 2.821552, 29.971806], [2.822291, 2.821552, 37.951639], [2.822291, 2.821552, 45.931472], [-0.0, -0.0, 23.986931], [-0.0, -0.0, 31.966764], [-0.0, -0.0, 39.946597], [2.8215, 2.8215, 23.986931], [2.8215, 2.8215, 31.966764], [2.8215, 2.8215, 39.946597], [2.8215, 2.8215, -0.0], [-0.0, -0.0, 27.976848], [-0.0, -0.0, 35.956681], [-0.0, -0.0, 43.936514], [2.8215, 2.8215, 27.976848], [2.8215, 2.8215, 35.956681], [2.8215, 2.8215, 43.936514], [2.821659, 5.642783, 25.981889], [2.821659, 5.642783, 33.961722], [2.821659, 5.642783, 41.941555], [5.642841, 2.821283, 25.981889], [5.642841, 2.821283, 33.961722], [5.642841, 2.821283, 41.941555], [2.821341, 0.000217, 21.991973], [2.821341, 0.000217, 29.971806], [2.821341, 0.000217, 37.951639], [2.821341, 0.000217, 45.931472], [0.000159, 2.821717, 29.971806], [0.000159, 2.821717, 37.951639], [0.000159, 2.821717, 45.931472]]}, "structure_after_relaxing_A": {"symbols": ["O", "O", "O", "O", "O", "O", "O", "O", "O", "O", "O", "O", "O", "O", "O", "O", "O", "O", "O", "O", "O", "O", "O", "O", "O", "O", "O", "O", "O", "O", "O", "O", "O", "Nb", "Nb", "Nb", "Nb", "Nb", "Nb", "Nb", "Nb", "Nb", "Nb", "Nb", "K", "K", "K", "K", "K", "K", "K", "K", "K", "K", "K", "O", "O", "O", "O", "O", "O", "O", "O", "O", "O", "O", "O", "O", "O", "O", "O", "O", "O", "O", "O", "O", "O", "O", "O", "O", "O", "O", "O", "O", "O", "O", "O", "O", "O", "O", "O", "O", "O", "O", "Ta", "Ta", "Ta", "Ta", "Ta", "Ta", "Ta", "Ta", "Ta", "Ta", "Ta", "Ta", "Ta", "K", "K", "K", "K", "K", "K", "K", "K", "K", "K", "K", "K", "K"], "cell": [[5.643, 0.0, 0.0], [0.0, 5.643, 0.0], [0.0, 0.0, 47.92643]], "positions": [[1.411799, 1.411811, 47.928599], [1.410723, 1.410778, 7.997016], [1.410735, 1.410767, 15.993684], [4.232223, 1.410722, 7.997146], [4.232227, 1.410726, 15.993791], [1.411853, 4.231245, 47.928599], [1.410777, 4.232278, 7.997016], [1.410789, 4.232289, 15.993684], [4.232277, 4.232222, 7.997146], [4.232281, 4.232218, 15.993791], [0.0001, 3e-06, 1.999948], [0.000109, 3e-06, 9.996351], [-1.6e-05, 3e-06, 17.993745], [2.821457, 2.821503, 1.997152], [2.821391, 2.821503, 9.996351], [2.821368, 2.821503, 17.993743], [1.410755, 1.410818, 3.999966], [1.410723, 1.410778, 11.995687], [1.410708, 1.41076, 19.991098], [4.232148, 1.410778, 3.999858], [4.232223, 1.410722, 11.995557], [4.232209, 1.410741, 19.990845], [1.410809, 4.232238, 3.999966], [1.410777, 4.232278, 11.995687], [1.410762, 4.232296, 19.991098], [4.232202, 4.232166, 3.999858], [4.232277, 4.232222, 11.995557], [4.232263, 4.232203, 19.990845], [5.642933, 5.642997, 5.998288], [5.642891, 5.642997, 13.994892], [2.821461, 2.821497, 5.997062], [2.821609, 2.821497, 13.994892], [2.821709, 2.821497, 21.992855], [-2e-06, 0.0, 0.001396], [0.0, 0.0, 7.997081], [-3e-06, 0.0, 15.994086], [2.8215, 2.8215, 7.997081], [2.821506, 2.8215, 15.994086], [-2.9e-05, 0.0, 3.999001], [0.0, 0.0, 11.995622], [-4.8e-05, 0.0, 19.992858], [2.821468, 2.8215, 3.997281], [2.8215, 2.8215, 11.995622], [2.82151, 2.8215, 19.992858], [2.821612, 6e-06, 2.003177], [2.821574, 6e-06, 9.996351], [2.821487, 6e-06, 17.992333], [5.642966, 2.821506, 2.003211], [5.642926, 2.821506, 9.996351], [5.642979, 2.821506, 17.99232], [2.821466, 5.642994, 5.998381], [2.821426, 5.642994, 13.994892], [-1.2e-05, 2.821494, 5.998379], [7.4e-05, 2.821494, 13.994892], [0.000137, 2.821494, 21.985621], [1.410546, 1.410976, 23.98546], [1.410542, 1.410984, 31.966242], [1.410635, 1.411026, 39.946606], [4.232043, 1.410517, 23.98576], [4.232042, 1.410516, 31.967286], [4.232052, 1.410558, 39.947224], [4.231077, 1.411551, 0.002402], [1.410962, 4.232492, 23.98546], [1.410958, 4.232484, 31.966242], [1.411051, 4.232442, 39.946606], [4.232459, 4.232015, 23.98576], [4.232458, 4.232016, 31.967286], [4.232468, 4.231974, 39.947224], [4.231493, 4.230981, 0.002402], [0.000284, 5.642948, 25.982273], [0.000791, 5.642948, 33.961722], [0.000359, 5.642948, 41.940596], [2.821248, 2.821448, 25.982279], [2.820709, 2.821448, 33.961722], [2.821348, 2.821448, 41.942129], [1.41059, 1.410984, 27.97685], [1.410542, 1.410984, 35.957203], [1.410686, 1.411026, 43.937892], [4.232089, 1.410521, 27.976334], [4.232042, 1.410516, 35.956159], [4.23211, 1.410548, 43.937508], [1.411006, 4.232484, 27.97685], [1.410958, 4.232484, 35.957203], [1.411102, 4.232442, 43.937892], [4.232505, 4.232011, 27.976334], [4.232458, 4.232016, 35.956159], [4.232526, 4.231984, 43.937508], [5.642919, 5.2e-05, 21.992863], [5.642588, 5.2e-05, 29.97196], [5.642209, 5.2e-05, 37.951639], [5.642936, 5.2e-05, 45.929468], [2.82189, 2.821552, 29.971957], [2.822291, 2.821552, 37.951639], [2.821734, 2.821552, 45.932288], [3.8e-05, 0.0, 23.987182], [0.0, 0.0, 31.966764], [3.5e-05, 0.0, 39.946139], [2.821484, 2.8215, 23.987183], [2.8215, 2.8215, 31.966764], [2.821564, 2.8215, 39.946689], [2.8216, 2.8215, 0.00116], [4.1e-05, 0.0, 27.976913], [0.0, 0.0, 35.956681], [0.000117, 0.0, 43.935106], [2.821546, 2.8215, 27.976918], [2.8215, 2.8215, 35.956681], [2.82161, 2.8215, 43.937115], [2.821583, 5.642783, 25.980969], [2.821659, 5.642783, 33.961722], [2.821618, 5.642783, 41.942154], [5.642979, 2.821283, 25.980948], [5.642841, 2.821283, 33.961722], [5.643064, 2.821283, 41.942142], [2.82156, 0.000217, 21.985633], [2.82149, 0.000217, 29.971614], [2.821341, 0.000217, 37.951639], [2.821573, 0.000217, 45.935544], [1e-05, 2.821717, 29.971611], [0.000159, 2.821717, 37.951639], [5.6e-05, 2.821717, 45.935519]]}}, "run_times": ["r²SCAN relaxation of a strained layer in the DFT code, 4 runs (20 atoms): 20 to 51 s each on 16 vCPUs (AMD EPYC, Intel Xeon).", "r²SCAN bands and permittivity of a strained layer in the DFT code, 2 runs (20 atoms): 50 to 53 s each on 16 vCPUs (AMD EPYC, Intel Xeon).", "r²SCAN, HSE06, dielectric-dependent hybrid and spin–orbit levels of a strained layer in the DFT code, 2 runs (20 atoms): 105 to 128 s each on 16 vCPUs (AMD EPYC, Intel Xeon).", "r²SCAN relaxation of the superlattice (120 atoms): 186 s on 16 vCPUs (Intel Xeon)."]}